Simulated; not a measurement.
{"formula": "Sr6Ca7", "space_group": "R-3m", "property": "electric field gradients and quadrupole couplings", "method": {"name": "r²SCAN", "program": "dft", "known_error": "In our tests on 74 crystals, none a known magnet or with a U, 83 quadrupole couplings lay typically 10% from the measured ones, but small ones can be far off, and in four salts with nearly degenerate d orbitals Fe's Mössbauer splittings were mostly 1.6 to 3 times too large."}, "notes": ["The gradients are for atoms at rest. Vzz is the tensor's principal value of largest size. A coupling is the size of eQVzz/h, for the isotope's tabulated quadrupole moment Q (Stone, IAEA, INDC(NDS)-0833, 2021). A site's number counts its element's sites in the structure's order."], "caution": "Some of these results are doubtful; see the notes after them.", "structure": {"cell": {"a": 7.51, "c": 40.378}, "sites": [["Sr", "6c", 0, 0, 0.1676], ["Sr", "6c", 0, 0, 0.3498], ["Sr", "6c", 0, 0, 0.452], ["Ca", "3a", 0, 0, 0], ["Ca", "18h", 0.1662, 0.8338, 0.7431]], "relaxed_in": "r²SCAN", "starting_structure": "a calculated one from the Alexandria database"}, "values": {"sites": {"Sr1": {"Vzz_1e21_V_per_m2": -1.81, "asymmetry": 0.0, "isotope": "87Sr", "quadrupole_coupling_size_MHz": 13.4, "highest_NQR_line_MHz": 2.23}, "Sr2": {"Vzz_1e21_V_per_m2": null}, "Sr3": {"Vzz_1e21_V_per_m2": 3.33, "asymmetry": 0.0, "isotope": "87Sr", "quadrupole_coupling_size_MHz": 24.5, "highest_NQR_line_MHz": 4.09}, "Ca1": {"Vzz_1e21_V_per_m2": -0.43, "asymmetry": 0.0, "Vzz_axis": "along c", "isotope": "43Ca", "quadrupole_coupling_size_MHz": 0.427, "highest_NQR_line_MHz": 0.091}, "Ca2": {"Vzz_1e21_V_per_m2": -0.26, "asymmetry": 0.17, "Vzz_axis": "at 33° to its shortest bond (to Ca)", "isotope": "43Ca", "quadrupole_coupling_size_MHz": 0.255, "highest_NQR_line_MHz": 0.055}}}, "ground_state": {"method": "r²SCAN", "program": "dft", "energy_above_hull_meV_per_atom": 7, "magnetic_order": "ferromagnetic", "kind_of_order_is_decided_in_this_method": false}, "notes_on_the_results": {"notes": ["The run for the nuclei lost most of the crystal's weak moments, so its values aren't those of the magnetic state.", "In 10²¹ V/m², Vzz comes out as +0.46 (asymmetry 0.00) at Sr2. That isn't given as a value, since it changes much with the k-points.", "At Ca1, a coarser mesh of k-points changes the gradient by 8%.", "At Ca2, a coarser mesh of k-points changes the gradient by 12%.", "At Sr1 and Sr3, a coarser mesh of k-points may change the gradient by up to a quarter, or by 0.04 × 10²¹ V/m² where it is small.", "The remaining notes are on the crystal's structure and ground state.", "The magnetic order is undecided, since no other order was obtained on this structure. DFT often gives a metal weak moments that the real one lacks, so this one's may not be real.", "A distortion to a lower symmetry shifts atoms by up to 0.03 Å, which is averaged out in the structure that is given."]}, "run_times": {"this_property": ["r²SCAN single point with electric field gradients, 2 runs (13 atoms, spin-polarised): 4.8 min (196 k-points) and 7.6 min (338 k-points) on 16 vCPUs (AMD EPYC)."]}}